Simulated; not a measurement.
{"formula": "BaPt2As2", "space_group": "P2_1/m", "property": "Bader charges", "method": {"name": "r²SCAN, with Bader's analysis of the density", "program": "our DFT code", "known_error": "In our tests on over 100 crystals, our DFT code's and VASP's mean charges of an element differed by 0.01 e in the median, and by about 0.3 e at most, in perchlorates, where our DFT code's match a calculation with all the electrons."}, "notes": ["Sites are numbered by element in the order of the structure's list, and are given only where an element's atoms differ by 0.05 e or more.", "A Bader charge is not an oxidation state: in a salt it's usually smaller, and in an alloy it also counts how the atoms share the space.", "Our own script averages the atoms' charges, and gives any maximum of the density on a bond between two like atoms of a non-metal or metalloid to those atoms.", "Electrons between the atoms, as in an electride, count as an atom's unless the density has a maximum there.", "The values leave out spin–orbit coupling."], "caution": "The crystal's structure or ground state is in some doubt; see the notes after the results.", "structure": {"cell": {"a": 4.633, "b": 4.554, "c": 10.035, "beta": 90.28}, "sites": [["Ba", "2e", 0.2455, 0.25, 0.2481], ["Pt", "2e", 0.2502, 0.25, 0.8901], ["Pt", "2e", 0.6973, 0.25, 0.4948], ["As", "2e", 0.2234, 0.25, 0.6219], ["As", "2e", 0.7505, 0.25, -0.0012]], "relaxed_in": "r²SCAN", "starting_structure": "a calculated one from the Alexandria database"}, "values": {"mean_charges_e": {"Ba": 1.32, "Pt": -0.61, "As": -0.05}, "charges_of_unlike_sites_e": {"Pt1": -0.68, "Pt2": -0.54, "As1": -0.09, "As2": -0.01}, "mean_basin_volumes_Å3": {"Ba": 23.6, "Pt": 22.3, "As": 18.9}}, "ground_state": {"method": "r²SCAN", "program": "our DFT code", "energy_above_hull_meV_per_atom": 63, "magnetic_order": "none"}, "notes_on_the_results": {"notes": ["The remaining notes are on the crystal's structure and ground state.", "Another structure of this formula, one built by analogy with a form of BaPd₂As₂, in space group I4/mmm, lies 8 meV per atom below the crystal."]}, "run_times": {"this_property": ["Our DFT code, r²SCAN single point with Bader charges (10 atoms, 432 k-points): 22 s on 16 vCPUs (AMD EPYC)."]}}